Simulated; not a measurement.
{"formula": "Ca2MgS3", "space_group": "Immm", "property": "spin–orbit splittings at the band edges", "method": {"name": "r²SCAN with spin–orbit coupling", "program": "dft", "known_error": "In our tests on 11 semiconductors with no atom heavier than tellurium, r²SCAN's split-off energies were typically 5% under the measured ones (in Carrier and Wei, arXiv:cond-mat/0403409), while its gaps are usually too narrow, and its spin splittings have had only one test against measurement (Sakano et al., arXiv:1205.3005)."}, "notes": ["The bands, and so the gap, were made self-consistent with spin–orbit coupling, with no atom moved.", "The crystal has an inversion, which with time reversal keeps every level twofold, so no band's spins are split.", "Coordinates of k are in the reciprocal axes of the conventional cell.", "The remaining notes are on the crystal's structure and ground state.", "The gap in r²SCAN is typically 20 to 30% too narrow, by our tests."], "caution": "The crystal's structure or ground state is in some doubt; see the notes after the results.", "values": {"r²SCAN_gap_without_the_coupling_eV": 3.06, "r²SCAN_gap_with_the_coupling_eV": 3.04, "valence_top_at": "Γ", "conduction_bottom_at": "zone-boundary point k = (0, 0, 1)", "valence_split_off_energy_eV": 0.089, "valence_spin_splitting_meV": 0, "valence_spin_splitting_coefficient_α_eV_Å": 0, "conduction_spin_splitting_meV": 0, "conduction_spin_splitting_coefficient_α_eV_Å": 0}, "structure": {"cell": {"a": 3.899, "b": 5.594, "c": 11.725}, "sites": [["Ca", "4i", 0, 0, 0.3325], ["Mg", "2a", 0, 0, 0], ["S", "2d", 0.5, 0, 0.5], ["S", "4j", 0.5, 0, 0.1548]], "relaxed_in": "r²SCAN", "starting_structure": "a calculated one from the Alexandria database"}, "ground_state": {"method": "r²SCAN", "program": "dft", "energy_above_hull_meV_per_atom": 40, "magnetic_order": "none"}, "notes_on_the_results": {"notes": ["Without the coupling, the valence edge at Γ has three levels within 56 meV. With it, the second pair of levels there lies 39 meV lower than the first, and the third 117 meV lower. That fits one threefold level which the crystal field has split, with a split-off energy of 89 meV, though the levels' orbitals weren't examined.", "Without the coupling, the conduction edge isn't a threefold level that lies clear of the other bands, so it gets no split-off energy.", "The remaining notes are on the crystal's structure and ground state.", "Another structure of this formula, one from OQMD in space group P-3m1, lies 13 meV per atom below the crystal."]}, "run_times": {"this_property": ["r²SCAN+SOC single point with band energies (6 atoms, 64 k-points, with a search for the band edges over many further k-points): 15 s on 16 vCPUs (Intel Xeon)."]}}